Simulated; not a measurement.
{"material": "ZrN on SiGe(001)", "family": "metallic compounds on silicon and germanium", "design": {"semiconductor": "SiGe", "face": "(001)", "contact": "ZrN"}, "name": "ZrN on SiGe(001)", "semiconductor": "SiGe", "semiconductor_face": "(001)", "contact": "ZrN", "contact_structure": "rock salt", "contact_space_group": "Fm-3m", "spin": "none, so any magnetic order is left out", "terminating_element": null, "segregated_element": null, "method": "Periodic cells of alternating semiconductor and contact, each with two interfaces and its own orientation of the contact, which takes the strain. The learned potential PET-MAD chose each cell's endings and arrangement. Our DFT code then relaxed all but the semiconductor's middle in r²SCAN (PAW, 480 eV). A barrier joins r²SCAN's Fermi level to the bulk's HSE06 band edges through the electrostatic potential in that middle, with spin–orbit coupling in the valence edge. It and the interface energy are means of the cell's two interfaces. The interface energy is against the bulk semiconductor and the strained contact, whose strain energy is the learned potential's, at the chemical potentials given, which are in the middle of any range that is left free, and against the pure element for any added atoms. That with no reservoir has each cell at the potentials that favour it least, of those that the two crystals allow. A relaxation has settled once its forces are under 0.12 eV/Å and the next step promises under 0.03 eV, or once they are under 0.35 eV/Å and two steps have gained under 0.03 eV.", "check_against_measurements": {"summary": "This method failed its comparison with measurements on such contacts. Against published barriers of 12 compound contacts on Si and Ge, half of them sputtered nitrides and most with one reading, it was 0.30 eV off (root mean square). The difference between two contacts was 0.36 eV off, which is worse than the 0.26 eV of predicting none, and had the right sign in only 7 of 18 pairs that differ by 0.2 eV or more. Three of the nitrides, including the worst miss, had an amorphous layer at the interface, which the calculation lacks, but it fails without them too. SiGe and interface energies are unchecked. So these values are this method's, and aren't known to be a real contact's.", "properties": {}}, "notes": ["with one cell, the barrier is that of the arrangement found, and another search could give a different one", "every interface is clean and at 0 K; the search lets the outer 3 to 4 Å of each crystal mix, which for a reactive metal can take up most or all of the contact, as that may be only 11 Å thick", "the search is short and can miss the lowest arrangement, and the barriers have no image lowering or band bending", "the k-mesh is shifted to leave out the zone's centre, so states at a band's very edge aren't sampled; a negative barrier means that the Fermi level lies in the band, and its size is rough", "VASP supplied the band edges' small steps from the k-mesh to the true extrema, and the spin–orbit shift", "SiGe is an ordered crystal, which stands for the alloy with equal parts"], "electron_barrier_eV": 0.69, "hole_barrier_eV": 0.35, "hse06_band_gap_eV": 1.03, "interface_energy_J_per_m2": 1.59, "interface_energy_with_no_reservoir_J_per_m2": 2.95, "values_are": "means over the cells", "cells_without_a_result": 0, "barrier_standard_error_eV": 0.14, "barrier_standard_error_is": "from the 0.14 eV by which such a contact's cells usually scatter", "chemical_potentials_against_the_elements_eV": {"Si": 0.01, "Ge": 0.01, "Zr": -1.94, "N": -1.94}, "cells": [{"contact_face": "(111)", "contact_strains_percent": [2.6, -1.3], "area_angstrom2": 46.1, "formula": "Ge24N29Si29Zr25", "electron_barrier_eV": 0.69, "hole_barrier_eV": 0.35, "interface_energy_J_per_m2": 1.59, "k_mesh": [6, 4, 1], "largest_force_eV_per_angstrom": 0.064, "relaxation_settled": true, "thickest_mixed_layer_angstrom": 0.0, "contact_atoms": 54, "contact_atoms_over_3.6_angstrom_from_the_semiconductors": 34, "structure_from_the_learned_potential": {"lattice_angstrom": [[3.921, 3.921, 0.0], [-7.841, 3.921, 0.0], [-1.455, -1.178, 38.461]], "species": ["N", "N", "N", "N", "N", "Zr", "Zr", "Zr", "Zr", "Zr", "N", "N", "N", "N", "N", "Si", "Si", "Si", "Si", "Ge", "Ge", "Ge", "Si", "Si", "Si", "Ge", "Ge", "Ge", "Si", "Si", "Si", "Ge", "Ge", "Ge", "Si", "Si", "Si", "Ge", "Ge", "Ge", "Si", "Si", "Si", "Ge", "Ge", "Ge", "Si", "Si", "Si", "Ge", "Ge", "Ge", "Si", "Si", "Si", "Ge", "Ge", "Ge", "Si", "Si", "Si", "Ge", "Ge", "Ge", "Si", "Si", "Si", "Si", "N", "N", "N", "N", "Zr", "Zr", "Zr", "Zr", "Zr", "N", "N", "N", "N", "N", "Zr", "Zr", "Zr", "Zr", "Zr", "N", "N", "N", "N", "N", "Zr", "Zr", "Zr", "Zr", "Zr", "N", "N", "N", "N", "N", "Zr", "Zr", "Zr", "Zr", "Zr"], "cartesian_positions_angstrom": [[-3.241, 4.62, -16.08], [-6.384, 3.866, -16.053], [-0.061, 5.386, -16.033], [-0.898, 2.239, -15.986], [2.24, 3.072, -15.984], [-4.571, 3.278, -14.737], [-1.417, 4.143, -14.704], [-3.719, 6.455, -14.669], [0.924, 1.784, -14.658], [1.759, 4.845, -14.56], [-1.95, 5.918, -13.767], [-5.086, 5.15, -13.646], [-2.746, 2.733, -13.644], [0.314, 3.584, -13.411], [-0.268, 0.386, -13.406], [-4.976, 4.529, -12.035], [-2.881, 3.342, -12.027], [-7.401, 4.107, -11.804], [-0.404, 3.756, -11.808], [0.102, 5.687, -10.468], [-4.019, 6.093, -10.466], [0.0, 1.965, -10.309], [-1.959, 5.881, -9.17], [-1.965, 1.864, -8.968], [1.965, 2.064, -8.966], [-1.984, 3.929, -7.7], [-5.857, 3.916, -7.702], [1.961, 3.924, -7.5], [-3.922, 3.922, -6.268], [0.052, -0.003, -6.233], [-0.052, 3.926, -6.233], [-3.921, 5.881, -4.852], [0.0, 1.96, -4.852], [-3.921, 1.96, -4.852], [-1.96, 1.96, -3.465], [-1.96, 5.881, -3.465], [1.96, 1.96, -3.465], [-1.96, 3.921, -2.079], [-5.881, 3.921, -2.079], [1.96, 3.921, -2.079], [0.0, 0.0, -0.693], [0.0, 3.921, -0.693], [-3.921, 3.921, -0.693], [0.0, 1.96, 0.693], [-3.921, 1.96, 0.693], [-3.921, 5.881, 0.693], [-1.96, 5.881, 2.079], [1.96, 1.96, 2.079], [-1.96, 1.96, 2.079], [-5.881, 3.921, 3.465], [1.96, 3.921, 3.465], [-1.96, 3.921, 3.465], [0.0, 3.921, 4.852], [-3.921, 3.921, 4.852], [0.0, 0.0, 4.852], [-3.984, 1.971, 6.256], [-3.877, 5.865, 6.233], [0.032, 1.961, 6.24], [-1.992, 1.99, 7.565], [-5.801, 5.907, 7.631], [-2.003, 5.891, 7.748], [1.978, 3.985, 8.954], [-6.082, 3.982, 9.032], [-1.848, 3.868, 9.055], [0.145, 3.273, 10.268], [-0.168, 0.869, 10.313], [-5.002, 3.672, 11.093], [-2.77, 3.043, 11.078], [0.348, 3.695, 11.94], [-5.181, 5.203, 12.009], [-0.374, 0.563, 12.006], [-1.966, 6.344, 12.01], [2.169, 3.146, 13.0], [-0.178, 5.559, 13.01], [-3.273, 4.911, 13.1], [-0.999, 2.426, 13.121], [-6.515, 4.042, 13.329], [-1.473, 4.308, 14.408], [1.621, 5.026, 14.414], [-3.901, 6.61, 14.49], [0.832, 1.973, 14.489], [-4.584, 3.504, 14.486], [-0.493, 0.62, 15.821], [-5.156, 5.327, 15.837], [-2.813, 2.979, 15.769], [0.314, 3.759, 15.771], [-2.008, 6.097, 15.82], [-6.493, 4.001, 17.124], [-3.337, 4.779, 17.11], [-0.998, 2.442, 17.111], [2.123, 3.221, 17.121], [-0.194, 5.58, 17.103], [-2.314, 1.119, 18.448], [0.818, 1.905, 18.458], [-4.664, 3.471, 18.446], [-1.526, 4.255, 18.446], [-3.885, 6.608, 18.45], [-0.503, 0.578, 19.778], [-5.198, 5.294, 19.771], [-2.838, 2.938, 19.77], [0.285, 3.715, 19.776], [-2.053, 6.084, 19.772], [-0.228, 5.523, 21.07], [-1.027, 2.396, 21.097], [-6.528, 3.988, 21.068], [-3.382, 4.758, 21.039], [2.094, 3.19, 21.098]]}, "structure_relaxed_in_r2scan": {"lattice_angstrom": [[3.921, 3.921, 0.0], [-7.841, 3.921, 0.0], [-1.444, -1.161, 38.37]], "species": ["N", "N", "N", "N", "N", "Zr", "Zr", "Zr", "Zr", "Zr", "N", "N", "N", "N", "N", "Si", "Si", "Si", "Si", "Ge", "Ge", "Ge", "Si", "Si", "Si", "Ge", "Ge", "Ge", "Si", "Si", "Si", "Ge", "Ge", "Ge", "Si", "Si", "Si", "Ge", "Ge", "Ge", "Si", "Si", "Si", "Ge", "Ge", "Ge", "Si", "Si", "Si", "Ge", "Ge", "Ge", "Si", "Si", "Si", "Ge", "Ge", "Ge", "Si", "Si", "Si", "Ge", "Ge", "Ge", "Si", "Si", "Si", "Si", "N", "N", "N", "N", "Zr", "Zr", "Zr", "Zr", "Zr", "N", "N", "N", "N", "N", "Zr", "Zr", "Zr", "Zr", "Zr", "N", "N", "N", "N", "N", "Zr", "Zr", "Zr", "Zr", "Zr", "N", "N", "N", "N", "N", "Zr", "Zr", "Zr", "Zr", "Zr"], "cartesian_positions_angstrom": [[-3.267, 4.602, -16.034], [-6.378, 3.84, -16.019], [-0.087, 5.399, -15.999], [-0.896, 2.25, -15.962], [2.248, 3.067, -15.96], [-4.558, 3.29, -14.607], [-1.412, 4.145, -14.696], [-3.716, 6.448, -14.641], [0.912, 1.784, -14.662], [1.746, 4.848, -14.581], [-1.965, 5.907, -13.739], [-5.118, 5.183, -13.644], [-2.704, 2.709, -13.632], [0.317, 3.591, -13.411], [-0.251, 0.385, -13.406], [-4.966, 4.535, -12.026], [-2.899, 3.341, -12.018], [-7.398, 4.105, -11.794], [-0.412, 3.764, -11.806], [0.106, 5.685, -10.457], [-4.008, 6.092, -10.46], [-0.009, 1.966, -10.31], [-1.952, 5.878, -9.156], [-1.962, 1.851, -8.942], [1.961, 2.073, -8.954], [-1.975, 3.925, -7.693], [-5.862, 3.918, -7.7], [1.965, 3.918, -7.482], [-3.92, 3.921, -6.267], [0.052, -0.004, -6.226], [-0.046, 3.924, -6.226], [-3.921, 5.881, -4.852], [0.0, 1.96, -4.852], [-3.921, 1.96, -4.852], [-1.96, 1.96, -3.465], [-1.96, 5.881, -3.465], [1.96, 1.96, -3.465], [-1.96, 3.921, -2.079], [-5.881, 3.921, -2.079], [1.96, 3.921, -2.079], [0.0, 0.0, -0.693], [0.0, 3.921, -0.693], [-3.921, 3.921, -0.693], [0.0, 1.96, 0.693], [-3.921, 1.96, 0.693], [-3.921, 5.881, 0.693], [-1.96, 5.881, 2.079], [1.96, 1.96, 2.079], [-1.96, 1.96, 2.079], [-5.881, 3.921, 3.465], [1.96, 3.921, 3.465], [-1.96, 3.921, 3.465], [0.0, 3.921, 4.852], [-3.921, 3.921, 4.852], [0.0, 0.0, 4.852], [-3.981, 1.973, 6.254], [-3.886, 5.864, 6.22], [0.019, 1.966, 6.25], [-1.999, 1.998, 7.572], [-5.799, 5.91, 7.618], [-2.015, 5.894, 7.725], [1.991, 3.985, 8.95], [-6.084, 3.984, 9.023], [-1.847, 3.88, 9.059], [0.15, 3.286, 10.237], [-0.162, 0.879, 10.303], [-4.989, 3.659, 11.065], [-2.76, 3.032, 11.089], [0.356, 3.686, 11.929], [-5.18, 5.188, 11.997], [-0.381, 0.56, 12.01], [-1.957, 6.342, 11.999], [2.156, 3.123, 12.954], [-0.186, 5.557, 12.974], [-3.268, 4.887, 13.108], [-1.003, 2.42, 13.148], [-6.525, 4.023, 13.299], [-1.479, 4.294, 14.402], [1.618, 5.023, 14.406], [-3.908, 6.629, 14.461], [0.861, 1.962, 14.463], [-4.597, 3.492, 14.468], [-0.484, 0.619, 15.784], [-5.137, 5.339, 15.791], [-2.833, 2.987, 15.75], [0.319, 3.762, 15.714], [-1.997, 6.076, 15.774], [-6.501, 4.01, 17.109], [-3.339, 4.78, 17.101], [-0.991, 2.439, 17.086], [2.12, 3.228, 17.104], [-0.18, 5.569, 17.093], [-2.299, 1.128, 18.42], [0.83, 1.922, 18.439], [-4.667, 3.473, 18.399], [-1.524, 4.261, 18.396], [-3.883, 6.595, 18.409], [-0.492, 0.574, 19.703], [-5.184, 5.298, 19.721], [-2.849, 2.954, 19.709], [0.276, 3.721, 19.709], [-2.046, 6.085, 19.725], [-0.214, 5.513, 21.04], [-1.03, 2.388, 21.043], [-6.528, 3.996, 21.023], [-3.376, 4.758, 20.999], [2.091, 3.206, 21.042]]}}], "notes_on_the_results": {"notes": ["the search could add or remove atoms at the chemical potentials given, as if from a reservoir, and the interface energy includes what that gained; had the two crystals been their only source, with pure elements left over, the same cells would give 2.95 J/m², or less if those elements reacted in turn"]}, "run_times": ["structure search with the learned potential PET-MAD, 4 runs (107 to 196 atoms): 532 to 917 s each on 16 vCPUs (AMD EPYC, Intel Xeon).", "r²SCAN relaxation in our DFT code (107 atoms): 200 s on 16 vCPUs (AMD EPYC).", "r²SCAN single point in our DFT code (107 atoms): 337 s on 16 vCPUs (AMD EPYC)."]}